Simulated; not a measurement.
{"formula": "MnRhAs2", "space_group": "Pmn2_1", "property": "magnetic ground state among collinear orders", "method": {"name": "r²SCAN", "program": "dft", "known_error": "On metals of V to Ni other than oxides and halides in our tests, it told rightly whether a magnet has a net moment or is an antiferromagnet in 82 of 96, made strong magnets' net moments 14% too large on average, and gave moments to 13 of 22 that have no magnetic order. Its competing phases and elements may have used any of our builds. Put on one zero, their energies agreed within 0.13 meV per atom in nine of ten, but about one magnetic run in fifty ended in another state."}, "notes": ["The moments are spins alone, and a site's is that within a sphere whose radius is about 0.4 of its atom's shortest bond.", "A label such as As1 counts that element's sites, in the structure's order.", "The polarisation is averaged over about 0.1 eV.", "Moments that are too large can reverse the polarisation's sign, as they do in iron.", "In our tests r²SCAN made most magnetic metals' net moments too large, a few by over half. A weak moment can be several times too large, and even a large one may not be real."], "caution": "Some of these results are doubtful; see the notes after them.", "structure": {"cell": {"a": 3.707, "b": 5.605, "c": 6.25}, "sites": [["Mn", "2a", 0, 0.2395, 0], ["Rh", "2a", 0, 0.7483, 0.084], ["As", "2a", 0, 0.0555, 0.3751], ["As", "2a", 0, 0.5359, 0.7092]], "relaxed_in": "r²SCAN", "starting_structure": "a calculated one from the Open Quantum Materials Database"}, "values": {"magnetic_order": "ferromagnetic", "kind_of_order_is_decided_in_this_method": true, "net_moment_μB_per_formula_unit": 3.45, "magnetisation_T": 0.62, "site_moments_μB": {"Mn": 3.55, "As1": -0.13, "As2": -0.08}, "spin_polarisation_at_fermi_level_percent": 11, "list_of_orders": [{"order": "parallel spins", "energy_meV_per_magnetic_atom": 0}, {"order": "spins opposed in none of the Mn–Mn pairs at 3.71 Å, none at 4.52 Å, all at 4.66 Å and none at 6.25 Å", "energy_meV_per_magnetic_atom": 13.1}, {"order": "spins opposed in all of the Mn–Mn pairs at 3.71 Å, half at 4.52 Å, half at 4.66 Å and none at 6.25 Å", "energy_meV_per_magnetic_atom": 27}, {"order": "spins opposed in none of the Mn–Mn pairs at 3.71 Å, half at 4.52 Å, half at 4.66 Å and all at 6.25 Å", "energy_meV_per_magnetic_atom": 35}]}, "ground_state": {"method": "r²SCAN", "program": "dft", "energy_above_hull_meV_per_atom": 56}, "notes_on_the_results": {"notes": ["By their coarse meshes of k-points, the list's energies can be several meV off.", "This is the lowest state found from 11 collinear starts. The list's distances and energies, per Mn, are from rougher runs with fewer k-points, on the structure relaxed from parallel spins. With the two compared states relaxed and with the full k-points, the best other state of short period (spins opposed in all of the pairs at 3.71 Å, half at 4.52 Å, half at 4.66 Å and none at 6.25 Å) lies 18.7 meV per Mn higher. An order that turns over less often, as with two layers up and two down, or unevenly, as with one spin in four, lies closer to parallel spins, at +6.6 meV per Mn with the full k-points, but isn't counted as the best other state. The list leaves out further states, from +50 up."]}}